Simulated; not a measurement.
{"formula": "C18H14ClP", "space_group": "P-1", "property": "spin–orbit splittings at the band edges", "method": {"name": "r²SCAN with spin–orbit coupling", "program": "dft", "known_error": "In our tests on 11 semiconductors with no atom heavier than tellurium, r²SCAN's split-off energies were typically 5% under the measured ones (in Carrier and Wei, arXiv:cond-mat/0403409), while its gaps are usually too narrow, and its spin splittings have had only one test against measurement (Sakano et al., arXiv:1205.3005)."}, "notes": ["The bands, and so the gap, were made self-consistent with spin–orbit coupling, with no atom moved.", "The crystal has an inversion, which with time reversal keeps every level twofold, so no band's spins are split.", "Coordinates of k are in the reciprocal axes of the conventional cell.", "The remaining notes are on the crystal's structure and ground state.", "In a crystal of molecules, the gap in r²SCAN+rVV10 was typically 35 to 45% narrower than by G₀W₀ in our tests."], "values": {"r²SCAN_gap_without_the_coupling_eV": 3.42, "r²SCAN_gap_with_the_coupling_eV": 3.42, "valence_top_at": "zone-boundary point k = (0, 0.5, −0.5)", "conduction_bottom_at": "near k = (0.4, 0.04, 0.25)", "valence_spin_splitting_meV": 0, "valence_spin_splitting_coefficient_α_eV_Å": 0, "conduction_spin_splitting_meV": 0, "conduction_spin_splitting_coefficient_α_eV_Å": 0}, "structure": {"cell": {"a": 8.298, "b": 10.208, "c": 10.25, "alpha": 111.77, "beta": 99.22, "gamma": 111.54}, "sites": [["C", "2i", 0.0054, 0.0285, 0.2533], ["C", "2i", 0.0191, 0.8006, 0.2665], ["C", "2i", 0.0383, 0.0819, 0.6926], ["C", "2i", 0.1045, 0.0202, 0.1559], ["C", "2i", 0.1157, 0.7917, 0.1663], ["C", "2i", 0.1565, 0.9, 0.1102], ["C", "2i", 0.1765, 0.4958, 0.268], ["C", "2i", 0.1766, 0.6361, 0.3626], ["C", "2i", 0.2121, 0.5206, 0.7971], ["C", "2i", 0.2797, 0.6463, 0.7622], ["C", "2i", 0.3042, 0.5412, 0.9354], ["C", "2i", 0.3362, 0.4788, 0.2852], ["C", "2i", 0.3446, 0.7579, 0.4742], ["C", "2i", 0.4344, 0.7889, 0.8633], ["C", "2i", 0.4603, 0.6842, 0.0366], ["C", "2i", 0.5004, 0.6023, 0.3979], ["C", "2i", 0.4741, 0.1921, -0.0007], ["C", "2i", 0.5055, 0.7436, 0.4926], ["H", "2i", 0.0343, 0.8775, 0.7096], ["H", "2i", 0.0494, 0.3993, 0.1791], ["H", "2i", 0.114, 0.0746, 0.6154], ["H", "2i", 0.1415, 0.1073, 0.1153], ["H", "2i", 0.1612, 0.7012, 0.1333], ["H", "2i", 0.2314, 0.8914, 0.0325], ["H", "2i", 0.2119, 0.6311, 0.6538], ["H", "2i", 0.2553, 0.4454, 0.9647], ["H", "2i", 0.3339, 0.3698, 0.2101], ["H", "2i", 0.3518, 0.0814, 0.9208], ["H", "2i", 0.3678, 0.1582, 0.4199], ["H", "2i", 0.3749, 0.4103, 0.5869], ["H", "2i", 0.4845, 0.8842, 0.8336], ["H", "2i", 0.4699, 0.3021, 0.8566], ["P", "2i", 0.0266, 0.3309, 0.6469], ["Cl", "2i", 0.3569, 0.9368, 0.5965]], "relaxed_in": "r²SCAN+rVV10", "starting_structure": "a measured one from the Crystallography Open Database"}, "ground_state": {"method": "r²SCAN+rVV10", "program": "dft", "energy_above_hull_meV_per_atom": 200, "magnetic_order": "none"}, "notes_on_the_results": {"notes": ["Without the coupling, neither edge is a threefold level that lies clear of the other bands, so no split-off energy is given.", "The remaining notes are on the crystal's structure and ground state.", "Its volume ends 8% smaller than in the measured structure from which it began. The calculation leaves out thermal and zero-point expansion."]}, "run_times": {"this_property": ["r²SCAN single point, 2 runs (68 atoms): 19 s (64 k-points) and 22 s (18 k-points) on 16 vCPUs.", "r²SCAN single point with band energies, 3 runs (68 atoms, 18 k-points): from 25 s (bands at 15 k-points) to 73 s (bands at 55 k-points) on 16 vCPUs (Intel Xeon), summing to 2.7 min.", "r²SCAN+SOC single point with band energies (68 atoms, 18 k-points, with a search for the band edges over many further k-points): 31 s on 16 vCPUs (Intel Xeon).", "Together these used 63 vCPU-minutes."]}}